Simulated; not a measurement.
{"formula": "C6H4Cl2O2", "space_group": "P2_1/c", "property": "Bader charges", "method": {"name": "r²SCAN+rVV10, with Bader's analysis of the density", "program": "our DFT code", "known_error": "In our tests on over 100 crystals, our DFT code's and VASP's mean charges of an element differed by 0.01 e in the median, and by about 0.3 e at most, in perchlorates, where our DFT code's match a calculation with all the electrons."}, "notes": ["Sites are numbered by element in the order of the structure's list, and are given only where an element's atoms differ by 0.05 e or more.", "A Bader charge is not an oxidation state: in a salt it's usually smaller, and in an alloy it also counts how the atoms share the space.", "Our own script averages the atoms' charges, and gives any maximum of the density on a bond between two like atoms of a non-metal or metalloid to those atoms.", "The remaining notes are on the crystal's structure and ground state.", "In a crystal of molecules, the gap in r²SCAN+rVV10 was typically 35 to 45% narrower than by G₀W₀ in our tests."], "structure": {"cell": {"a": 7.187, "b": 9.944, "c": 10.551, "beta": 120.43}, "sites": [["C", "4e", 0.1856, 0.1318, 0.4055], ["C", "4e", 0.1991, 0.0061, 0.3533], ["C", "4e", 0.2307, 0.1453, 0.5491], ["C", "4e", 0.2562, 0.6078, 0.9419], ["C", "4e", 0.2897, 0.0325, 0.6391], ["C", "4e", 0.3024, 0.5934, 0.0872], ["H", "4e", 0.1396, 0.2183, 0.3337], ["H", "4e", 0.2216, 0.2427, 0.5915], ["H", "4e", 0.2825, 0.7394, 0.8143], ["H", "4e", 0.3772, 0.7216, 0.6233], ["O", "4e", 0.2682, 0.7347, 0.9015], ["O", "4e", 0.3603, 0.7029, 0.1755], ["Cl", "4e", 0.1427, 0.5116, 0.674], ["Cl", "4e", 0.3514, 0.0452, 0.8202]], "relaxed_in": "r²SCAN+rVV10", "starting_structure": "a measured one from the Crystallography Open Database"}, "values": {"mean_charges_e": {"C": 0.24, "H": 0.36, "O": -1.2, "Cl": -0.24}, "charges_of_unlike_sites_e": {"C1": 0.03, "C2": 0.07, "C3": 0.02, "C4": 0.63, "C5": 0.08, "C6": 0.6, "H1": 0.09, "H2": 0.09, "H3": 0.64, "H4": 0.62}, "mean_basin_volumes_Å3": {"C": 9.2, "H": 4.3, "O": 16.1, "Cl": 28.6}}, "ground_state": {"method": "r²SCAN+rVV10", "program": "our DFT code", "energy_above_hull_meV_per_atom": 238, "magnetic_order": "none"}, "notes_on_the_results": {"notes": ["The remaining notes are on the crystal's structure and ground state.", "Its volume ends 7% smaller than in the measured structure from which it began. The calculation leaves out thermal and zero-point expansion."]}, "run_times": {"this_property": ["Our DFT code, r²SCAN+rVV10 single point with Bader charges (56 atoms, 60 k-points): 62 s on 16 vCPUs (Intel Xeon)."]}}